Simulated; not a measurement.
{"formula": "Y4MgAg5", "space_group": "P4/mmm", "property": "Bader charges", "method": {"name": "r²SCAN, with Bader's analysis of the density", "program": "our DFT code", "known_error": "In our tests on over 100 crystals, our DFT code's and VASP's mean charges of an element differed by 0.01 e in the median, and by about 0.3 e at most, in perchlorates, where our DFT code's match a calculation with all the electrons."}, "notes": ["Sites are numbered by element in the order of the structure's list, and are given only where an element's atoms differ by 0.05 e or more.", "A Bader charge is not an oxidation state: in a salt it's usually smaller, and in an alloy it also counts how the atoms share the space.", "Our own script averages the atoms' charges, and gives any maximum of the density on a bond between two like atoms of a non-metal or metalloid to those atoms.", "Electrons between the atoms, as in an electride, count as an atom's unless the density has a maximum there."], "structure": {"cell": {"a": 3.576, "c": 17.826}, "sites": [["Y", "2g", 0, 0, 0.1904], ["Y", "2g", 0, 0, 0.3967], ["Mg", "1a", 0, 0, 0], ["Ag", "1d", 0.5, 0.5, 0.5], ["Ag", "2h", 0.5, 0.5, 0.0866], ["Ag", "2h", 0.5, 0.5, 0.2935]], "relaxed_in": "r²SCAN", "starting_structure": "a calculated one from the Alexandria database"}, "values": {"mean_charges_e": {"Y": 1.59, "Mg": 1.48, "Ag": -1.57}, "charges_of_unlike_sites_e": {"Ag1": -1.6, "Ag2": -1.55, "Ag3": -1.58}, "mean_basin_volumes_Å3": {"Y": 17.0, "Mg": 7.4, "Ag": 30.5}}, "ground_state": {"method": "r²SCAN", "program": "our DFT code", "energy_above_hull_meV_per_atom": 26, "magnetic_order": "none"}, "run_times": {"this_property": ["Our DFT code, r²SCAN single point with Bader charges (10 atoms, 392 k-points): 25 s on 4 vCPUs (AMD EPYC)."]}}